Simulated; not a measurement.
{"formula": "Ba2Ag2NiO2Se2", "space_group": "I4/mmm", "property": "pair of antisites", "of": {"defect": "Ag and Ni on each other's sites", "charge": 0}, "method": {"name": "r²SCAN supercell, relaxed in a fixed cell", "program": "dft", "known_error": "It wasn't checked against measurement; in our tests larger cells changed it by up to 0.52 eV, and may change it by more where the two atoms aren't neighbours or leave their sites."}, "notes": ["Two nearby atoms of unlike elements, from among Ag, Ba and Ni, were exchanged in an antiferromagnetic supercell of 72 atoms that repeats every 11.9 Å, and all atoms were relaxed in the fixed cell.", "Only the neutral defect was calculated, though in a crystal with a gap a charged one may cost less.", "The remaining notes are on the crystal's structure and ground state.", "r²SCAN can choose the wrong magnetic order, or give one to a crystal that really has none."], "caution": "The crystal's structure or ground state is in some doubt; see the notes after the results.", "structure": {"cell": {"a": 4.218, "c": 20.013}, "sites": [["Ag", "4d", 0, 0.5, 0.25], ["Ba", "4e", 0, 0, 0.4143], ["Ni", "2a", 0, 0, 0], ["O", "4c", 0, 0.5, 0], ["Se", "4e", 0, 0, 0.161]], "relaxed_in": "r²SCAN", "starting_structure": "a calculated one from the Open Quantum Materials Database"}, "values": {"energy_to_exchange_two_nearby_atoms_eV": 0.94}, "ground_state": {"method": "r²SCAN", "program": "dft", "energy_above_hull_meV_per_atom": 62, "magnetic_order": "antiferromagnetic"}, "notes_on_the_results": {"notes": ["The cheapest pair is Ag–Ni (5.43 Å), whose exchange takes 0.94 eV.", "The mean distance to the atoms that were nearest to each site goes from 2.87 to 2.79 Å with Ni on Ag's site (4 Ag and 4 Se, which end at 2.47 to 3.28 Å) and from 2.11 to 2.37 Å with Ag on Ni's site (4 O). Those atoms are each site's nearest before the swap, and needn't be so afterwards.", "The exchanged atoms' moments: Ni +1.3 μB, against +1.5 on its own site. Each is counted in a sphere whose size follows the atom's shortest bond, so part of a change can come from that. The crystal's gap in r²SCAN is 0.53 eV, and the swap leaves 1.0 electrons in it, about 0.3 eV above the valence band.", "A learned potential (PET-OMat) gave DFT its first guess, and found no other low minimum by pushing the atoms around this pair, leaving aside any in which it goes back. Further pairs were relaxed only with that potential, which puts Ba–Ni (3.44 Å) and Ag–Ba (3.91 Å) higher, though it can misrank them.", "The remaining notes are on the crystal's structure and ground state.", "Without a U, the gap in r²SCAN of a compound with moments on an open d shell can be several times too narrow."]}, "run_times": {"this_property": ["The learned potential PET-OMat, relaxations of a supercell with an antisite pair (72 atoms, 3 defect positions): 34 s on 16 vCPUs (AMD EPYC).", "r²SCAN relaxation in a fixed cell, 2 runs (72 atoms, 9 k-points, spin-polarised): 3.8 min (5 steps) and 4.2 min (9 steps) on 16 vCPUs.", "r²SCAN single point, 6 runs (spin-polarised): from 29 s (18 atoms, 192 k-points) to 25 min (72 atoms, 48 k-points) on 16 vCPUs, summing to 45 min.", "r²SCAN single point (18 atoms, 36 k-points, spin-polarised): 35 s on 4 vCPUs (Intel Xeon).", "Together these used 14 vCPU-hours.", "Its runs, timed or not, include those on the perfect crystal."]}}